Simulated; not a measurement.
{"formula": "TiVInC", "space_group": "P-6m2", "property": "electric field gradients and quadrupole couplings", "method": {"name": "r²SCAN", "program": "dft", "known_error": "In our tests on 74 crystals, none a known magnet or with a U, 83 quadrupole couplings lay typically 10% from the measured ones, but small ones can be far off, and in four salts with nearly degenerate d orbitals Fe's Mössbauer splittings were mostly 1.6 to 3 times too large."}, "notes": ["The gradients are for atoms at rest. Vzz is the tensor's principal value of largest size. A coupling is the size of eQVzz/h, for the isotope's tabulated quadrupole moment Q (Stone, IAEA, INDC(NDS)-0833, 2021). A site's number counts its element's sites in the structure's order.", "Spin–orbit coupling is left out, which can move the gradients at and beside In. In our tests it moved some heavy elements' by next to nothing, and Bi's in Bi₂Se₃ by over half.", "The gradients are those of the magnetic state, whose order, uneven filling of the orbitals or slight distortion can give a site a gradient or an asymmetry that the structure's symmetry forbids. Where it makes a site's atoms differ, the largest is given. An NQR line leaves out the hyperfine field of that order, which would split it.", "The remaining notes are on the crystal's structure and ground state.", "r²SCAN can give a metal moments that are too large, or that the real one lacks, and can choose the wrong order."], "caution": "Some of these results are doubtful; see the notes after them.", "structure": {"cell": {"a": 3.077, "c": 13.802}, "sites": [["Ti", "2g", 0, 0, 0.3239], ["V", "2h", "1/3", "2/3", 0.1681], ["In", "1a", 0, 0, 0], ["In", "1d", "1/3", "2/3", 0.5], ["C", "2i", "2/3", "1/3", 0.2427]], "relaxed_in": "r²SCAN", "starting_structure": "a calculated one from the Open Quantum Materials Database"}, "values": {"sites": {"Ti": {"Vzz_1e21_V_per_m2": 3.16, "asymmetry": 0.0, "isotope": "49Ti", "quadrupole_coupling_size_MHz": 18.9, "highest_NQR_line_MHz": 4.05}, "V": {"Vzz_1e21_V_per_m2": 1.2, "asymmetry": 0.0, "isotope": "51V", "quadrupole_coupling_size_MHz": 1.51, "highest_NQR_line_MHz": 0.323}, "In1": {"Vzz_1e21_V_per_m2": -21.9, "asymmetry": 0.0, "Vzz_axis": "along c", "isotope": "115In", "quadrupole_coupling_size_MHz": 408, "highest_NQR_line_MHz": 68.0}, "In2": {"Vzz_1e21_V_per_m2": -22.6, "asymmetry": 0.0, "Vzz_axis": "along c", "isotope": "115In", "quadrupole_coupling_size_MHz": 422, "highest_NQR_line_MHz": 70.4}, "C": {"Vzz_1e21_V_per_m2": 0.02}}}, "ground_state": {"method": "r²SCAN", "program": "dft", "energy_above_hull_meV_per_atom": 7, "magnetic_order": "antiferromagnetic"}, "notes_on_the_results": {"notes": ["By Löwdin's projections, In1's p orbital along the axis of Vzz holds 1.05 electrons, and the two across it 0.67 each on average; In2's p orbital along the axis of Vzz holds 1.08 electrons, and the two across it 0.67 each on average. These counts move charge from anions to cations, so they compare only between sites with like neighbours, and to about 0.03 electron. In our tests such counts followed large changes of a gradient, but not always those of about 10%.", "At Ti, V and C, a coarser mesh of k-points may change the gradient by up to a quarter, or by 0.04 × 10²¹ V/m² where it is small.", "At C the asymmetry comes out as 0.00. Only Vzz is given as a value, and it shows only that the gradient is near zero, since in a metal so small a one may be mostly the k-mesh's noise."]}, "run_times": {"this_property": ["r²SCAN single point with electric field gradients, 2 runs (8 atoms, spin-polarised): 64 s (2,205 k-points) and 84 s (4,056 k-points) on 16 vCPUs (AMD EPYC).", "r²SCAN single point (8 atoms, 1,024 k-points, spin-polarised): 38 s on 16 vCPUs (Intel Xeon).", "Together these used 50 vCPU-minutes."]}}